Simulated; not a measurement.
{"formula": "BaFe2OS2", "space_group": "Pmmn", "property": "pair of antisites", "of": {"defect": "Ba and Fe on each other's sites", "ends_as": "another defect, in which an exchanged atom lies far from the site that it was given", "charge": 0}, "method": {"name": "r²SCAN supercell, relaxed in a fixed cell", "program": "dft", "known_error": "It wasn't checked against measurement; in our tests larger cells changed it by up to 0.52 eV, and may change it by more where the two atoms aren't neighbours or leave their sites."}, "notes": ["Two nearby atoms of unlike elements, from among Ba and Fe, were exchanged in an antiferromagnetic supercell of 72 atoms that repeats every 10.3 Å, and all atoms were relaxed in the fixed cell.", "Only the neutral defect was calculated, though in a crystal with a gap a charged one may cost less.", "The remaining notes are on the crystal's structure and ground state.", "r²SCAN can choose the wrong magnetic order, or give one to a crystal that really has none.", "r²SCAN puts the magnetic metals Cr, Fe and Co too low in energy beside many of their compounds, so this crystal's energy above the hull may be too high."], "caution": "Some of these results are doubtful; see the notes after them.", "values": {"energy_to_exchange_two_nearby_atoms_eV": 3.43}, "structure": {"origin_choice": 2, "cell": {"a": 3.956, "b": 9.447, "c": 6.528}, "sites": [["Ba", "2a", 0.25, 0.25, 0.011], ["Fe", "4e", 0.25, 0.5729, 0.3872], ["O", "2b", 0.25, 0.75, 0.2607], ["S", "4e", 0.25, 0.5405, 0.7374]], "relaxed_in": "r²SCAN", "starting_structure": "a calculated one from the Materials Project"}, "ground_state": {"method": "r²SCAN", "program": "dft", "energy_above_hull_meV_per_atom": 16, "magnetic_order": "antiferromagnetic"}, "notes_on_the_results": {"notes": ["The cheapest pair is Ba–Fe (3.66 Å), whose exchange takes 3.43 eV.", "The exchanged Fe ends 1.3 Å from the site that it was given, so the energy is that of what the swap turns into, and not of a plain pair of antisites. The distances that shorten by 0.4 Å or more, to under 3.6 Å, are 1 Fe–O from 2.67 to 1.87 Å, 2 Ba–Fe from 3.94 to 3.49 Å, 1 Fe–Fe from 3.68 to 2.70 Å, 2 Fe–S from 3.26 to 2.47 Å, 1 Fe–O from 2.64 to 2.13 Å, 1 Ba–S from 4.31 to 3.51 Å and 6 more, which may include new bonds. In all, 2 Fe, 1 Ba and 1 O move by 0.6 to 1.3 Å.", "The exchanged atoms' moments: Fe −3.1 μB, against −2.9 on its own site. Each is counted in a sphere whose size follows the atom's shortest bond, so part of a change can come from that. The crystal's gap in r²SCAN is 0.56 eV, and the swap leaves no level deep in it, and no free electrons or holes.", "A learned potential (PET-OMat) gave DFT its first guesses, and found no other low minimum by pushing the atoms around this pair, leaving aside any in which it goes back. Also relaxed: Ba–Fe (3.68 Å), 0.03 eV higher; Ba–Fe (3.92 Å), 0.26 eV higher.", "The remaining notes are on the crystal's structure and ground state.", "In its magnetic order, a distortion strains the crystal by up to 0.8% and shifts atoms by up to 0.04 Å, which is averaged out in the structure that is given.", "Without a U, the gap in r²SCAN of a compound with moments on an open d shell can be several times too narrow."]}, "run_times": {"this_property": ["The learned potential PET-OMat, relaxations of a supercell with an antisite pair (72 atoms, 3 defect positions): 2.5 min on 16 vCPUs (AMD EPYC).", "r²SCAN relaxation in a fixed cell, 5 runs (72 atoms, 8 k-points, spin-polarised): from 4.7 min (8 steps) to 17 min (18 steps) on 16 vCPUs (Intel Xeon), summing to 43 min.", "r²SCAN single point, 8 runs (spin-polarised): from 16 s (24 atoms, 24 k-points) to 8.9 min (72 atoms, 36 k-points) on 16 vCPUs (Intel Xeon), summing to 27 min.", "Together these used 19 vCPU-hours.", "Its runs, timed or not, include those on the perfect crystal."]}}